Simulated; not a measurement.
{"formula": "Fe2Co2NiIrAl2", "space_group": "P-4m2", "property": "orbital make-up of the electronic states", "method": {"name": "r²SCAN, with Löwdin's projections of the states", "program": "our DFT code", "known_error": "In our tests on 61 crystals, our DFT code and VASP agreed within 0.05 eV on a centre and 1 point on a share nine times in ten, but another choice of orbitals often changes a share by 10 to 60% of itself, and typically moves a centre by 0.1 eV, or by 0.3 for an early metal's d and 0.7 for a metal's p."}, "notes": ["Our DFT code projects the states on free atoms' orbitals, made orthogonal by Löwdin's method, and our own script averages over energy, so counts and shares are approximate.", "A shell's centre is the mean energy of the middle 80% of its filled states, over all its element's atoms, and its marks are the means around their 10% and 90% points. Its count includes its share of the bonds, so a formally empty shell has one too.", "Energies are from the Fermi level, and states are counted down to −12 eV, or −17 for Al 3p. A shell may have gaps between its marks, so its centre is a mean and needn't be a level. Weight in a distant band can pull a mark far out, and the centre too.", "Densities of states are of both spins, and are converged to about 5%, except beside narrow peaks and in dips. Those at the Fermi level are averaged over about 0.1 eV, so beside a steep edge they take in its tail.", "The rest of the states lies in shells that aren't named, such as most elements' outer s, or in no orbital, as between the atoms. Most metals' empty p shells aren't projected on, so their neighbours' counts and shares take in part of that weight.", "These states are calculated without spin–orbit coupling, which would split Ir 5d.", "The remaining notes are on the crystal's structure and ground state.", "r²SCAN puts the magnetic metals Cr, Fe and Co too low in energy beside many of their compounds, so one that has been made can seem unstable, most of all where that element is among its competing phases.", "r²SCAN can give a metal moments that are too large, or that the real one lacks, and can choose the wrong order."], "structure": {"cell": {"a": 4.105, "c": 5.802}, "sites": [["Fe", "2g", 0, 0.5, 0.2416], ["Co", "1a", 0, 0, 0], ["Co", "1c", 0.5, 0.5, 0.5], ["Ni", "1b", 0.5, 0.5, 0], ["Ir", "1d", 0, 0, 0.5], ["Al", "2g", 0, 0.5, 0.7557]], "relaxed_in": "r²SCAN", "starting_structure": "a calculated one from the Open Quantum Materials Database"}, "values": {"filled_shells": {"Fe 3d": {"electrons_per_atom": 6.5, "centre_eV": -3.94, "lower_mark_eV": -5.8, "upper_mark_eV": -1.9}, "Co 3d": {"electrons_per_atom": 7.8, "centre_eV": -2.73, "lower_mark_eV": -4.8, "upper_mark_eV": -1.3}, "Ni 3d": {"electrons_per_atom": 8.8, "centre_eV": -2.89, "lower_mark_eV": -4.5, "upper_mark_eV": -1.6}, "Ir 5d": {"electrons_per_atom": 8.2, "centre_eV": -3.8, "lower_mark_eV": -6.1, "upper_mark_eV": -1.5}, "Al 3p": {"electrons_per_atom": 2.7, "centre_eV": -4.34, "lower_mark_eV": -7.4, "upper_mark_eV": -1.4}}, "states_at_the_fermi_level_per_eV_per_atom": 0.37, "mean_states_per_eV_per_atom_in_ranges_from_the_fermi_level": {"−1.5 to 0 eV": 0.44, "−0.3 to 0 eV": 0.26, "0 to 0.3 eV": 0.59, "0 to 1.5 eV": 0.92}, "shares_at_the_fermi_level_percent": {"Fe 3d": 26, "Ni 3d": 24, "Al 3p": 14, "Co 3d": 13, "Ir 5d": 10, "the rest": 13}, "states_at_the_fermi_level_per_eV_per_atom_of_its_element": {"Fe 3d": 0.39, "Co 3d": 0.19, "Ni 3d": 0.71, "Ir 5d": 0.3, "Al 3p": 0.21}}, "ground_state": {"method": "r²SCAN", "program": "our DFT code", "energy_above_hull_meV_per_atom": 79, "magnetic_order": "ferromagnetic"}, "notes_on_the_results": {"notes": ["Within 1.5 eV of the Fermi level the density of states, per eV and atom and averaged over about 0.1 eV, is highest (1.23) at +1.25 eV. Within 1.5 eV of the Fermi level it is lowest (0.17) at −0.35 eV."]}, "run_times": {"this_property": ["Our DFT code, r²SCAN single point with density of states (8 atoms, 486 k-points, 3,072-point k-mesh for the density of states, spin-polarised): 43 s on 16 vCPUs (AMD EPYC)."]}}